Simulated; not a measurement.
{"formula": "CaMg15", "space_group": "P-6m2", "property": "orbital make-up of the electronic states", "method": {"name": "r²SCAN, with Löwdin's projections of the states", "program": "our DFT code", "known_error": "In our tests on 61 crystals, our DFT code and VASP agreed within 0.05 eV on a centre and 1 point on a share nine times in ten, but another choice of orbitals often changes a share by 10 to 60% of itself, and typically moves a centre by 0.1 eV, or by 0.3 for an early metal's d and 0.7 for a metal's p."}, "notes": ["Our DFT code projects the states on free atoms' orbitals, made orthogonal by Löwdin's method, and our own script averages over energy, so counts and shares are approximate.", "Densities of states are of both spins, and are converged to about 5%, except beside narrow peaks and in dips. Those at the Fermi level are averaged over about 0.1 eV, so beside a steep edge they take in its tail.", "The empty d shell of Ca is projected on for the shares, and not for the counts.", "The d shell of Ca is wide enough to take in part of the neighbours' states, so its weight at the Fermi level can be too high."], "caution": "Some of these results are doubtful; see the notes after them.", "structure": {"cell": {"a": 6.486, "c": 10.42}, "sites": [["Ca", "1a", 0, 0, 0], ["Mg", "1b", 0, 0, 0.5], ["Mg", "2h", "1/3", "2/3", 0.2438], ["Mg", "3j", 0.5044, 0.4956, 0], ["Mg", "3k", 0.4983, 0.5017, 0.5], ["Mg", "6n", 0.8317, 0.1683, 0.2572]], "relaxed_in": "r²SCAN", "starting_structure": "a calculated one from the Materials Project"}, "values": {"states_at_the_fermi_level_per_eV_per_atom": 0.45, "mean_states_per_eV_per_atom_in_ranges_from_the_fermi_level": {"−1.5 to 0 eV": 0.42, "−0.3 to 0 eV": 0.4, "0 to 0.3 eV": 0.43, "0 to 1.5 eV": 0.47}, "shares_at_the_fermi_level_percent": {"Ca 3d": 15, "the rest": 85}, "states_at_the_fermi_level_per_eV_per_atom_of_its_element": {"Ca 3d": 1.11}}, "ground_state": {"method": "r²SCAN", "program": "our DFT code", "energy_above_hull_meV_per_atom": 37, "magnetic_order": "none"}, "notes_on_the_results": {"notes": ["This analysis names no shell of its elements.", "Within 1.5 eV of the Fermi level the density of states, per eV and atom and averaged over about 0.1 eV, is highest (0.53) at +0.70 eV. Within 1.5 eV of the Fermi level it is lowest (0.38) at −0.30 eV.", "The rest of the states lies in shells that aren't named, such as most elements' outer s, or in no orbital, as between the atoms. At the Fermi level it is so large that the named shells are a poor description. Most metals' empty p shells aren't projected on, so their neighbours' counts and shares take in part of that weight."]}, "run_times": {"this_property": ["Our DFT code, r²SCAN single point with density of states (16 atoms, 196 k-points, 1,008-point k-mesh for the density of states): 36 s on 16 vCPUs (AMD EPYC)."]}}